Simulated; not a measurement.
{"formula": "C13H14N2O2S", "space_group": "P2_1", "property": "electric field gradients and quadrupole couplings", "method": {"name": "r²SCAN+rVV10", "program": "dft", "known_error": "In our tests on 74 crystals, 83 quadrupole couplings of various elements lay typically 10% from the measured ones, and within 25% four times in five, though small ones can be far off."}, "notes": ["The gradients are for atoms at rest. Vzz is the tensor's principal value of largest size. A coupling is the size of eQVzz/h, for the isotope's tabulated quadrupole moment Q (Stone, IAEA, INDC(NDS)-0833, 2021). A site's number counts its element's sites in the structure's order.", "Our tests had no ²H, and no ¹⁴N in a molecule. Where water or a CH₃, NH₃ or NH₄ group turns, a measured coupling is an average, and can be far smaller.", "The remaining notes are on the crystal's structure and ground state.", "In a crystal of molecules, the gap in r²SCAN+rVV10 was typically 35 to 45% narrower than by G₀W₀ in our tests."], "caution": "Some of these results are doubtful; see the notes after them.", "structure": {"cell": {"a": 8.119, "b": 5.537, "c": 13.65, "beta": 102.09}, "sites": [["C", "2a", 0.0031, 0.0138, 0.3169], ["C", "2a", 0.0175, 0.2343, 0.3667], ["C", "2a", 0.0734, 0.0946, 0.1273], ["C", "2a", 0.1006, 0.7934, 0.577], ["C", "2a", 0.1281, 0.3549, 0.6784], ["C", "2a", 0.1568, 1, 0.0484], ["C", "2a", 0.2324, 0.6368, 0.5701], ["C", "2a", 0.2444, 0.417, 0.6214], ["C", "2a", 0.2529, 0.1377, 0.0029], ["C", "2a", 0.3595, 0.7054, 0.51], ["C", "2a", 0.4071, 0.8214, 0.8222], ["C", "2a", 0.4382, 0.1891, 0.884], ["C", "2a", 0.4896, 0.0423, 0.815], ["H", "2a", 0.0629, 0.5647, 0.8892], ["H", "2a", 0.0903, 0.9642, 0.5376], ["H", "2a", 0.0967, 0.2864, 0.1436], ["H", "2a", 0.1184, 0.3578, 0.3606], ["H", "2a", 0.1375, 0.1849, 0.7184], ["H", "2a", 0.138, 0.8114, 0.0283], ["H", "2a", 0.2787, 0.3263, 0.0217], ["H", "2a", 0.3361, 0.8859, 0.4785], ["H", "2a", 0.3476, 0.2948, 0.6179], ["H", "2a", 0.3572, 0.5804, 0.4476], ["H", "2a", 0.4143, 0.6581, 0.7802], ["H", "2a", 0.4238, 0.586, 0.2323], ["H", "2a", 0.4864, 0.6981, 0.5567], ["H", "2a", 0.4663, 0.374, 0.906], ["O", "2a", 0.1336, 0.6794, 0.2229], ["O", "2a", 0.3135, 0.032, 0.2891], ["N", "2a", 0.312, 0.8281, 0.8906], ["N", "2a", 0.3318, 0.0563, 0.9278], ["S", "2a", 0.1494, 0.9364, 0.2432]], "relaxed_in": "r²SCAN+rVV10", "starting_structure": "a measured one from the Crystallography Open Database"}, "values": {"sites": {"C1": {"Vzz_1e21_V_per_m2": -2.07, "asymmetry": 0.16}, "C2": {"Vzz_1e21_V_per_m2": 3.22, "asymmetry": 0.17}, "C3": {"Vzz_1e21_V_per_m2": 2.06, "asymmetry": 0.46}, "C4": {"Vzz_1e21_V_per_m2": 2.85, "asymmetry": 0.02}, "C5": {"Vzz_1e21_V_per_m2": 3.26, "asymmetry": 0.2}, "C6": {"Vzz_1e21_V_per_m2": 1.69, "asymmetry": 0.89}, "C7": {"Vzz_1e21_V_per_m2": 3.52, "asymmetry": 0.19}, "C8": {"Vzz_1e21_V_per_m2": 2.7, "asymmetry": 0.12}, "C9": {"Vzz_1e21_V_per_m2": -2.98, "asymmetry": 0.09}, "C10": {"Vzz_1e21_V_per_m2": 0.75, "asymmetry": 0.65}, "C11": {"Vzz_1e21_V_per_m2": 2.29, "asymmetry": 0.87}, "C12": {"Vzz_1e21_V_per_m2": -2.68, "asymmetry": 0.11}, "C13": {"Vzz_1e21_V_per_m2": 1.76, "asymmetry": 0.41}, "H1": {"Vzz_1e21_V_per_m2": 2.62, "asymmetry": 0.06, "isotope": "2H", "quadrupole_coupling_size_MHz": 0.181, "highest_NQR_line_MHz": 0.139}, "H2": {"Vzz_1e21_V_per_m2": 2.84, "asymmetry": 0.07, "isotope": "2H", "quadrupole_coupling_size_MHz": 0.196, "highest_NQR_line_MHz": 0.151}, "H3": {"Vzz_1e21_V_per_m2": 2.62, "asymmetry": 0.05, "isotope": "2H", "quadrupole_coupling_size_MHz": 0.181, "highest_NQR_line_MHz": 0.138}, "H4": {"Vzz_1e21_V_per_m2": 2.84, "asymmetry": 0.06, "isotope": "2H", "quadrupole_coupling_size_MHz": 0.196, "highest_NQR_line_MHz": 0.15}, "H5": {"Vzz_1e21_V_per_m2": 2.84, "asymmetry": 0.05, "isotope": "2H", "quadrupole_coupling_size_MHz": 0.196, "highest_NQR_line_MHz": 0.149}, "H6": {"Vzz_1e21_V_per_m2": 2.9, "asymmetry": 0.06, "isotope": "2H", "quadrupole_coupling_size_MHz": 0.201, "highest_NQR_line_MHz": 0.153}, "H7": {"Vzz_1e21_V_per_m2": 2.78, "asymmetry": 0.11, "isotope": "2H", "quadrupole_coupling_size_MHz": 0.192, "highest_NQR_line_MHz": 0.149}, "H8": {"Vzz_1e21_V_per_m2": 2.81, "asymmetry": 0.04, "isotope": "2H", "quadrupole_coupling_size_MHz": 0.194, "highest_NQR_line_MHz": 0.148}, "H9": {"Vzz_1e21_V_per_m2": 2.86, "asymmetry": 0.06, "isotope": "2H", "quadrupole_coupling_size_MHz": 0.197, "highest_NQR_line_MHz": 0.151}, "H10": {"Vzz_1e21_V_per_m2": 2.79, "asymmetry": 0.03, "isotope": "2H", "quadrupole_coupling_size_MHz": 0.193, "highest_NQR_line_MHz": 0.146}, "H11": {"Vzz_1e21_V_per_m2": 2.9, "asymmetry": 0.06, "isotope": "2H", "quadrupole_coupling_size_MHz": 0.2, "highest_NQR_line_MHz": 0.154}, "H12": {"Vzz_1e21_V_per_m2": 2.97, "asymmetry": 0.06, "isotope": "2H", "quadrupole_coupling_size_MHz": 0.205, "highest_NQR_line_MHz": 0.157}, "H13": {"Vzz_1e21_V_per_m2": 2.74, "asymmetry": 0.02, "isotope": "2H", "quadrupole_coupling_size_MHz": 0.189, "highest_NQR_line_MHz": 0.143}, "H14": {"Vzz_1e21_V_per_m2": 2.93, "asymmetry": 0.08, "isotope": "2H", "quadrupole_coupling_size_MHz": 0.202, "highest_NQR_line_MHz": 0.156}, "O1": {"Vzz_1e21_V_per_m2": 12.2, "asymmetry": 0.13, "isotope": "17O", "quadrupole_coupling_size_MHz": 7.56, "highest_NQR_line_MHz": 2.26}, "O2": {"Vzz_1e21_V_per_m2": 12.1, "asymmetry": 0.14, "isotope": "17O", "quadrupole_coupling_size_MHz": 7.5, "highest_NQR_line_MHz": 2.24}, "N1": {"Vzz_1e21_V_per_m2": -8.69, "asymmetry": 0.94, "Vzz_axis": "at 34° to its shortest bond (to C)", "isotope": "14N", "quadrupole_coupling_size_MHz": 4.29, "highest_NQR_line_MHz": 4.23}, "N2": {"Vzz_1e21_V_per_m2": -5.95, "asymmetry": 0.56, "Vzz_axis": "at 90° to its shortest bond (to N)", "isotope": "14N", "quadrupole_coupling_size_MHz": 2.94, "highest_NQR_line_MHz": 2.62}, "S": {"Vzz_1e21_V_per_m2": -1.57, "asymmetry": 0.4, "isotope": "33S", "quadrupole_coupling_size_MHz": 2.64, "highest_NQR_line_MHz": 1.35}}}, "ground_state": {"method": "r²SCAN+rVV10", "program": "dft", "energy_above_hull_meV_per_atom": 246, "magnetic_order": "none"}, "notes_on_the_results": {"notes": ["By Löwdin's projections, N1's p orbital along the axis of Vzz holds 1.54 electrons, and the two across it 1.13 each on average; N2's p orbital along the axis of Vzz holds 1.46 electrons, and the two across it 1.14 each on average. These counts move charge from anions to cations, so they compare only between sites with like neighbours, and to about 0.03 electron. In our tests such counts followed large changes of a gradient, but not always those of about 10%.", "Where the asymmetry is near 1, Vzz's sign and axis say little.", "The remaining notes are on the crystal's structure and ground state.", "Its volume ends 8% smaller than in the measured structure from which it began. The calculation leaves out thermal and zero-point expansion."]}, "run_times": {"this_property": ["r²SCAN+rVV10 single point with electric field gradients (64 atoms, 72 k-points): 24 s on 16 vCPUs (AMD EPYC).", "r²SCAN+rVV10 single point (64 atoms, 72 k-points): 34 s on 16 vCPUs (AMD EPYC).", "Together these used 15 vCPU-minutes."]}}